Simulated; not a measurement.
{"formula": "BaLaScO4", "space_group": "I4mm", "property": "phonon spectrum", "method": {"name": "harmonic phonons by finite displacements in r²SCAN", "program": "Our DFT code for the forces and phonopy 4.13 for the interpolation, with our own scripts for the force constants and sums", "known_error": "In our tests of r²SCAN, 11 of 136 crystals with a measured structure had an imaginary mode, and in 7 crystals whose lowest mode was at 20i to 73i cm⁻¹, VASP's lay within 9 cm⁻¹ of it."}, "notes": ["The force constants are from frozen waves at 10 distinct wavevectors, on a superlattice that is at least 11 Å across.", "The LO–TO splitting is from Born charges and ε∞ found by perturbation theory in our DFT code with r²SCAN.", "The optical frequencies at Γ are without the shift of the longitudinal modes.", "The zone's boundary is listed only where a wave doubles the cell.", "The dispersion's lines are in the reciprocal axes of the conventional cell, and run from Γ up to the wave that doubles the primitive cell. A point with * is interpolated, which is least sure for the lowest branches, and can make a real mode imaginary. At ζ = 0 the longitudinal modes have their shift for that direction.", "A negative frequency is an imaginary one.", "Wavevectors q are in the reciprocal axes of the conventional cell.", "The remaining notes are on the crystal's structure and ground state.", "The gap in r²SCAN is typically 20 to 30% too narrow, by our tests."], "caution": "Some of these results are doubtful; see the notes after them.", "values": {"has_imaginary_modes": true, "most_imaginary_frequency_cm-1": -141, "most_imaginary_at": "q = (1/2, 1/2, 0)", "highest_frequency_cm-1": 750, "optical_frequencies_at_gamma_cm-1": [-67, -67, 109, 109, 183, 204, 208, 208, 229, 229, 240, 244, 304, 304, 448, 520, 571, 571], "highest_longitudinal_frequency_at_gamma_cm-1": 670, "frequencies_at_zone_boundary_cm-1": {"q = (1/2, 1/2, 0)": [-141, -123, 103, 107, 112, 115, 121, 146, 156, 217, 237, 253, 328, 330, 340, 421, 423, 432, 482, 567, 750], "q = (1/2, 0, 1/2)": [-78, 70, 75, 84, 106, 108, 129, 169, 207, 233, 239, 272, 274, 294, 320, 350, 393, 473, 513, 562, 701], "q = (0, 0, 1)": [-64, -64, 67, 67, 104, 104, 129, 153, 190, 190, 204, 239, 239, 241, 303, 303, 409, 490, 571, 571, 602]}, "dispersion_cm-1": {"(ζ, 0, 0)": {"ζ = 0": [-67, 0, 0, 0, 72, 109, 159, 183, 204, 208, 212, 229, 239, 240, 244, 304, 428, 448, 520, 571, 670], "ζ = 1/4*": [-24, 43, 57, 68, 98, 104, 106, 163, 212, 235, 237, 239, 252, 276, 304, 308, 401, 465, 512, 570, 693], "ζ = 1/2": [-78, 71, 74, 83, 108, 118, 122, 160, 208, 233, 258, 274, 278, 294, 296, 356, 397, 468, 514, 562, 701], "ζ = 7/12*": [-80, 63, 69, 86, 111, 111, 132, 159, 209, 226, 259, 270, 276, 294, 295, 360, 401, 462, 510, 563, 701], "ζ = 3/4*": [-65, -17, 67, 82, 97, 110, 138, 154, 206, 210, 223, 253, 259, 281, 303, 346, 407, 457, 513, 570, 684], "ζ = 1": [-64, -64, 67, 67, 104, 104, 129, 153, 190, 190, 204, 239, 239, 241, 303, 303, 409, 490, 571, 571, 602]}, "(ζ, ζ, 0)": {"ζ = 0": [-67, 0, 0, 0, 72, 109, 159, 183, 204, 208, 212, 229, 239, 240, 244, 304, 428, 448, 520, 571, 670], "ζ = 1/8*": [-79, 46, 53, 73, 75, 116, 130, 169, 202, 216, 229, 236, 251, 258, 276, 318, 409, 459, 514, 571, 687], "ζ = 1/4": [-103, 30, 85, 86, 91, 111, 133, 158, 191, 210, 247, 259, 273, 307, 317, 359, 384, 460, 503, 570, 720], "ζ = 3/8*": [-119, -111, 99, 99, 109, 116, 145, 152, 152, 214, 242, 263, 296, 331, 357, 384, 402, 448, 491, 568, 743], "ζ = 1/2": [-141, -123, 103, 107, 112, 115, 121, 146, 156, 217, 237, 253, 328, 330, 340, 421, 423, 432, 482, 567, 750]}, "(0, 0, ζ)": {"ζ = 0": [-67, -67, 0, 0, 0, 109, 109, 186, 208, 208, 222, 229, 229, 244, 304, 304, 448, 467, 571, 571, 609], "ζ = 1/4*": [-67, -67, 23, 23, 41, 109, 109, 183, 204, 204, 220, 231, 231, 243, 304, 304, 440, 473, 571, 571, 608], "ζ = 1/2": [-66, -66, 44, 44, 79, 108, 108, 174, 197, 197, 214, 235, 235, 242, 304, 304, 426, 481, 571, 571, 606], "ζ = 3/4*": [-65, -65, 60, 60, 106, 106, 111, 162, 192, 192, 207, 238, 238, 241, 303, 303, 414, 488, 571, 571, 603], "ζ = 1": [-64, -64, 67, 67, 104, 104, 129, 153, 190, 190, 204, 239, 239, 241, 303, 303, 409, 490, 571, 571, 602]}}, "density_of_states": {"bin_width_cm-1": 40, "percent_of_modes": [1, 5, 14, 10, 4, 11, 8, 7, 7, 5, 2, 5, 4, 0, 5, 0, 0, 2, 2], "percent_imaginary": 6.9}, "mean_frequency_cm-1": null, "zero_point_energy_meV_per_atom": null, "vibrational_entropy_J_per_K_mol_atoms": null, "isochoric_heat_capacity_J_per_K_mol_atoms": null}, "structure": {"cell": {"a": 4.08, "c": 12.904}, "sites": [["Ba", "2a", 0, 0, 0], ["La", "2a", 0, 0, 0.2857], ["Sc", "2a", 0, 0, 0.6454], ["O", "2a", 0, 0, 0.4697], ["O", "2a", 0, 0, 0.8097], ["O", "4b", 0, 0.5, 0.1585]], "relaxed_in": "r²SCAN", "starting_structure": "a calculated one from the Alexandria database"}, "ground_state": {"method": "r²SCAN", "program": "our DFT code", "energy_above_hull_meV_per_atom": 47, "magnetic_order": "none"}, "notes_on_the_results": {"notes": ["There are imaginary modes at 10 of the 10 wavevectors that were calculated. The lowest calculated mode is 141i cm⁻¹ at q = (1/2, 1/2, 0). It has 74% of its kinetic energy on O and 26% on La, and moves the atoms mostly perpendicular to c. O moves furthest. So the crystal would distort at 0 K, unless zero-point motion prevents it. Heat can make such a structure stable, which harmonic phonons can't show.", "The sums over the modes don't count as values, since they need every mode to be real. With every imaginary mode, which is 6.9% of all, taken as a real one of the same size, the sums over the zone give a mean frequency of 268 cm⁻¹, a zero-point energy of 49.8 meV per atom, and at 298 K an entropy of 26.7 and a heat capacity of 21.1 J/(K·mol of atoms). The lowest gap in the spectrum runs from 571 to 602 cm⁻¹."]}, "run_times": {"this_property": ["Our DFT code, r²SCAN single point, 13 runs (7 atoms, 256 k-points): 11 to 25 s each on 4 vCPUs (AMD EPYC), summing to 4.7 min.", "Our DFT code, r²SCAN single point, 71 runs: from 7 s (14 atoms, 128 k-points) to 49 s (28 atoms, 64 k-points) on 16 vCPUs (AMD EPYC), summing to 24 min.", "Our DFT code, r²SCAN DFPT permittivity and Born charges with their ground state (7 atoms, 100 k-points, further k-points of its own for the field's response): 24 s on 4 vCPUs (AMD EPYC).", "phonopy, phonon spectrum and thermal properties from given force constants (7 atoms): 2 s on 4 vCPUs (Intel Xeon).", "phonopy, phonon density of states from given force constants (7 atoms): 2 s on 4 vCPUs (Intel Xeon).", "phonopy, phonon dispersion from given force constants (7 atoms): 1 s on 4 vCPUs (Intel Xeon).", "Together these used 6.8 vCPU-hours."]}}